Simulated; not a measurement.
{"material": "amorphous Ta₄₆Ti₃₈Ge₁₆ oxide", "family": "optical oxide films and glasses", "design": {"base": "Ta", "second": "Ge", "second_percent": 16, "third": "Ti", "third_percent": 38, "fourth": null, "fourth_percent": 0}, "nominal_atomic_percent": {"Ge": 4.95, "O": 69.04, "Ta": 14.24, "Ti": 11.76}, "method": "One cell of this glass, which learned potentials quenched from the melt and DFT then relaxed. One cell's values scatter about the glass's. Springs kept the hot anions from pairing. So fast a quench leaves more disorder than a real glass has, and the composition may really crystallise or unmix. VASP then calculated the cells in r²SCAN+rVV10 at one k-point, without spin. A cell counts as relaxed if no force is over 0.15 eV/Å. A learned potential proposes how the ions follow a strain or a field, and directions in which it slides are pinned. That can leave one cell's modulus a fifth too high. The moduli are Voigt's averages, an upper bound. Neighbours are counted within 1.32 times the cation's usual distance to its three nearest anions, and their means are over the cations. The mean bond length averages each kind of bond's median. The formation energy is from the elements' crystals and molecules, whose runs had their own cutoff and k-meshes, with no correction. The electrons' responses are plain r²SCAN's. The spectrum is of independent electrons on a finer mesh, with the empty bands raised by HSE06's shift. Tauc's line is fitted where α is 30,000 to 200,000 per cm, and no gap is given where it ends well below the cells' lowest transitions. The index is at 633 nm, from ε∞ in a finite field, with that spectrum's dispersion.", "check_against_measurements": {"summary": "Against measurements on dense films and bulk glasses of oxides and oxynitrides, this method's mean error, and its root-mean-square error in a change, were: density 1% low and 5% (45 cases); Young's modulus 18% low and 21% (29 cases); index 1% high and 3% (34 cases); dielectric constant κ 3% low and 37% (76 cases); Tauc gap 13% low and 23% (31 cases, and 1 with no value). Over amorphous materials of all sorts, they were 1% high and 2% for 50 bond lengths, and 1% high and 13% for 53 coordination numbers. No formation energy or thermal conductivity was compared.", "properties": {"density": {"bar": "met", "least_change_taken_as_resolved": "12%"}, "Young's modulus": {"bar": "missed, with an error in a change of 21% (23% among films), against a bar of 11% and 64% for predicting no change", "least_change_taken_as_resolved": "26%"}, "refractive index": {"bar": "missed, with an error in a change of 4.1% among films, against a bar of 3.5% and 19% for predicting no change", "least_change_taken_as_resolved": "7%"}, "dielectric constant κ": {"bar": "missed, with an error in a change of 37% (45% among films), against a bar of 15% and 90% for predicting no change", "least_change_taken_as_resolved": "57%"}, "Tauc gap": {"bar": "missed, with an error in a change of 23%, against a bar of 9% and 39% for predicting no change", "least_change_taken_as_resolved": "26%"}, "mean bond length": {"bar": "missed, with an error in a change of 2.7% among films, against a bar of 2% and 22% for predicting no change", "least_change_taken_as_resolved": "4%"}, "mean coordination number": {"bar": "missed, with an error in a change of 13% (15% among films), against a bar of 10% and 69% for predicting no change", "least_change_taken_as_resolved": "17%"}}}, "atoms_in_the_cell": {"Ge": 5, "O": 67, "Ta": 14, "Ti": 11}, "density_g_per_cm3": 5.817, "youngs_modulus_gpa": 96.08, "mean_coordination": 5.333, "mean_bond_length_angstrom": 1.906, "formation_energy_ev_per_atom": -2.908, "static_dielectric_constant": 17.354, "refractive_index": 2.125, "tauc_gap_ev": 4.294, "bulk_modulus_gpa": 69.876, "shear_modulus_gpa": 37.802, "electronic_dielectric_constant": 4.316, "hse06_gap_between_levels_at_gamma_ev": 4.29, "failures": [], "structure_from_the_learned_potential": {"cubic_cell_side_angstrom": 10.873, "positions_angstrom": {"Ge": [[8.851, 0.961, 10.388], [6.925, 2.74, 4.466], [3.37, 4.186, 1.638], [8.525, 3.982, 9.412], [0.994, 0.34, 10.508]], "O": [[2.433, 4.236, 0.125], [8.46, 6.219, 6.543], [7.138, 0.282, 7.476], [3.435, 8.563, 9.296], [4.65, 6.525, 0.14], [5.612, 6.952, 4.047], [10.036, 4.554, 10.166], [1.589, 10.844, 8.888], [6.024, 1.506, 10.473], [9.482, 4.422, 1.978], [2.131, 7.316, 7.568], [4.803, 4.495, 9.384], [10.128, 5.413, 4.327], [7.937, 9.234, 4.703], [3.514, 5.649, 2.541], [7.812, 8.799, 7.02], [8.242, 6.945, 3.174], [5.152, 8.527, 2.059], [5.715, 9.848, 4.013], [0.615, 5.954, 1.235], [9.649, 7.719, 1.009], [8.041, 3.741, 5.342], [8.584, 10.162, 10.253], [2.651, 8.031, 1.011], [5.715, 2.713, 7.545], [0.775, 9.782, 2.129], [4.118, 10.296, 0.631], [7.399, 3.836, 0.062], [3.369, 4.185, 7.068], [2.632, 9.647, 7.168], [1.938, 1.13, 0.825], [1.734, 4.988, 8.751], [5.146, 9.408, 6.464], [2.814, 2.142, 8.829], [0.619, 9.485, 10.509], [10.784, 8.784, 5.059], [8.316, 1.605, 1.077], [10.653, 8.926, 7.74], [0.346, 5.465, 6.667], [7.235, 3.19, 2.77], [6.395, 1.2, 5.172], [8.609, 7.61, 9.287], [4.01, 6.827, 6.111], [3.061, 0.064, 3.181], [2.809, 8.313, 4.007], [5.647, 7.311, 8.079], [4.779, 0.249, 8.545], [6.192, 8.773, 10.374], [10.527, 1.418, 10.365], [0.861, 7.208, 9.935], [10.709, 2.939, 5.671], [5.083, 3.925, 1.098], [0.47, 7.544, 2.989], [5.582, 1.198, 2.249], [7.577, 9.202, 1.838], [7.295, 5.303, 8.99], [10.847, 2.056, 2.855], [9.616, 0.171, 6.106], [9.211, 3.929, 7.798], [5.33, 3.568, 4.748], [3.469, 1.472, 6.162], [0.982, 0.314, 4.371], [8.678, 1.65, 3.944], [2.746, 2.876, 2.642], [2.367, 5.506, 4.89], [8.191, 2.094, 9.192], [7.221, 6.615, 0.5]], "Ta": [[1.383, 8.72, 8.649], [10.339, 1.391, 4.816], [0.819, 8.028, 1.058], [3.175, 0.549, 7.775], [4.426, 8.442, 0.085], [4.673, 10.451, 2.431], [8.03, 8.4, 0.134], [9.902, 6.174, 2.687], [9.557, 4.649, 6.107], [7.514, 7.106, 7.898], [6.04, 5.296, 10.649], [6.839, 8.26, 3.317], [6.66, 10.265, 5.823], [3.686, 6.678, 4.147]], "Ti": [[6.355, 2.39, 1.08], [1.182, 9.234, 3.809], [2.096, 5.643, 6.712], [9.084, 2.729, 2.36], [3.152, 3.893, 9.103], [4.113, 8.122, 7.352], [9.573, 9.246, 6.253], [4.503, 3.013, 6.232], [1.771, 1.34, 2.614], [0.762, 5.336, 10.348], [6.318, 1.386, 8.592]]}}, "structure_relaxed_by_dft": {"cubic_cell_side_angstrom": 10.866, "positions_angstrom": {"Ge": [[8.839, 0.96, 10.365], [6.929, 2.726, 4.45], [3.363, 4.192, 1.635], [8.516, 3.98, 9.416], [1.0, 0.36, 10.501]], "O": [[2.429, 4.225, 0.12], [8.463, 6.233, 6.534], [7.13, 0.289, 7.487], [3.421, 8.573, 9.296], [4.635, 6.519, 0.12], [5.625, 6.924, 4.046], [10.03, 4.563, 10.168], [1.599, 10.832, 8.88], [6.029, 1.507, 10.471], [9.504, 4.407, 1.943], [2.138, 7.311, 7.566], [4.8, 4.456, 9.383], [10.122, 5.379, 4.316], [7.941, 9.201, 4.699], [3.5, 5.667, 2.523], [7.78, 8.805, 7.018], [8.259, 6.931, 3.16], [5.142, 8.503, 2.059], [5.72, 9.815, 4.025], [0.642, 5.948, 1.248], [9.651, 7.707, 1.006], [8.018, 3.756, 5.342], [8.597, 10.146, 10.242], [2.651, 8.043, 1.014], [5.723, 2.726, 7.514], [0.756, 9.777, 2.144], [4.13, 10.307, 0.643], [7.405, 3.832, 0.072], [3.369, 4.192, 7.068], [2.608, 9.637, 7.149], [1.943, 1.134, 0.841], [1.726, 4.988, 8.748], [5.126, 9.444, 6.489], [2.789, 2.136, 8.807], [0.623, 9.49, 10.508], [10.778, 8.76, 5.073], [8.311, 1.589, 1.073], [10.638, 8.911, 7.745], [0.343, 5.478, 6.646], [7.252, 3.212, 2.754], [6.399, 1.187, 5.167], [8.608, 7.603, 9.277], [4.018, 6.851, 6.09], [3.079, 0.089, 3.179], [2.824, 8.335, 4.003], [5.626, 7.312, 8.075], [4.757, 0.25, 8.561], [6.193, 8.767, 10.355], [10.519, 1.432, 10.345], [0.859, 7.207, 9.935], [10.689, 2.92, 5.698], [5.086, 3.925, 1.11], [0.49, 7.529, 3.001], [5.617, 1.199, 2.277], [7.562, 9.208, 1.833], [7.275, 5.315, 8.991], [10.835, 2.034, 2.869], [9.573, 0.146, 6.088], [9.208, 3.938, 7.803], [5.321, 3.55, 4.717], [3.449, 1.489, 6.134], [0.985, 0.306, 4.38], [8.658, 1.66, 3.942], [2.755, 2.884, 2.66], [2.385, 5.5, 4.883], [8.182, 2.097, 9.172], [7.208, 6.612, 0.509]], "Ta": [[1.379, 8.726, 8.659], [10.323, 1.382, 4.815], [0.817, 8.034, 1.062], [3.171, 0.55, 7.743], [4.426, 8.441, 0.091], [4.695, 10.449, 2.443], [8.024, 8.39, 0.134], [9.919, 6.157, 2.676], [9.542, 4.643, 6.104], [7.498, 7.092, 7.898], [6.025, 5.284, 10.641], [6.847, 8.234, 3.313], [6.664, 10.249, 5.826], [3.695, 6.687, 4.135]], "Ti": [[6.359, 2.394, 1.087], [1.177, 9.218, 3.824], [2.092, 5.644, 6.704], [9.091, 2.727, 2.344], [3.138, 3.885, 9.083], [4.095, 8.131, 7.351], [9.557, 9.213, 6.258], [4.498, 3.021, 6.213], [1.783, 1.343, 2.634], [0.763, 5.343, 10.342], [6.286, 1.387, 8.581]]}}, "run_times": ["melt and quench on the learned potential PET-MAD-S 1.6 (with VASP's single points, to correct its pressure), 6 runs (97 to 100 atoms): 6,905 to 25,436 s each on 4 vCPUs (AMD EPYC, Intel Xeon).", "r²SCAN+rVV10 relaxation in VASP, 6 runs (97 to 100 atoms): 609 to 13,563 s each on 16 vCPUs (AMD EPYC, Intel Xeon).", "r²SCAN response to a field in VASP, 4 runs (97 to 100 atoms): 1,129 to 2,723 s each on 16 vCPUs (AMD EPYC, Intel Xeon).", "r²SCAN+rVV10 force constants in VASP, 4 runs (97 to 100 atoms): 1,003 to 1,901 s each on 16 vCPUs (AMD EPYC, Intel Xeon).", "r²SCAN+rVV10 elastic constants in VASP, 6 runs (97 to 100 atoms): 1,782 to 2,396 s each on 16 vCPUs (AMD EPYC, Intel Xeon).", "HSE06 levels in VASP, 4 runs (97 to 100 atoms): 201 to 414 s each on 16 vCPUs (AMD EPYC, Intel Xeon).", "r²SCAN optical spectrum in VASP, 4 runs (97 to 100 atoms): 564 to 990 s each on 16 vCPUs (AMD EPYC, Intel Xeon)."]}